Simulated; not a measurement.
{"formula": "Ti5Ta2Rh", "space_group": "Fmm2", "property": "plasma frequency and Fermi velocity", "method": {"name": "r²SCAN", "program": "The DFT code and BoltzTraP2 26.3.1", "known_error": "In our tests on 28 metals, its plasma frequencies missed the measured ones by 13% in the median and were mostly too high, most of all in the magnets Fe and FeSn, at 1.7 and 2.6 times the measured."}, "notes": ["BoltzTraP2 interpolated the bands from 280 irreducible k-points. The sums over the Fermi surface are at 300 K, without spin–orbit coupling. The plasma frequency is Drude's, unscreened. All electrons are taken to have one mean free path λ, which isn't calculated. Correlations that make electrons heavier are left out."], "values": {"plasma_frequency_eV": 4.27, "rms_fermi_velocity_1e5_m_per_s": 2.96, "resistivity_times_mean_free_path_1e-16_ohm_m2": 9.11, "lowest_plasma_frequency_eV": 4.01, "highest_plasma_frequency_eV": 4.43, "resistivity_times_mean_free_path_along_best_axis_1e-16_ohm_m2": 8.72, "resistivity_times_mean_free_path_along_worst_axis_1e-16_ohm_m2": 9.44}, "structure": {"cell": {"a": 6.464, "b": 8.964, "c": 9.154}, "sites": [["Ti", "4a", 0, 0, 0], ["Ti", "8b", 0.25, 0.25, 0.0317], ["Ti", "8d", 0.2383, 0, 0.2722], ["Ta", "8c", 0, 0.2365, 0.7868], ["Rh", "4a", 0, 0, 0.5258]], "relaxed_in": "r²SCAN", "starting_structure": "a calculated one from the Alexandria database"}, "ground_state": {"method": "r²SCAN", "program": "dft", "energy_above_hull_meV_per_atom": 122, "magnetic_order": "none"}, "notes_on_the_results": {"notes": ["The plasma frequency is 4.43 eV along c, 4.36 along a and 4.01 along b, with a root mean square of 4.27. On their own k-mesh, these sums have 1.31 states per eV and atom at the Fermi level.", "The resistivity times λ is 8.72 × 10⁻¹⁶ Ω m² along a, 9.21 along c and 9.44 along b, with a harmonic mean of 9.11."]}, "run_times": {"this_property": ["r²SCAN single point with band energies (8 atoms, 7×7×7 k-mesh, bands at 106 k-points): 40 s on 4 vCPUs (Intel Xeon).", "r²SCAN single point with band energies, 2 runs (8 atoms, 7×7×7 k-mesh): 9 s (bands at 280 k-points) and 24 s (bands at 320 k-points) on 16 vCPUs.", "BoltzTraP2, band interpolation and Boltzmann transport, 2 runs (8 atoms, 9 bands): 6 s (106 irreducible k-points) and 6 s (280 irreducible k-points) on 4 vCPUs (AMD EPYC).", "Together these used 12 vCPU-minutes."]}}